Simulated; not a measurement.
{"formula": "Nd4PdO7", "space_group": "P-1", "property": "band gap", "method": {"name": "HSE06, without phonons or spin–orbit coupling", "program": "our DFT code", "known_error": "We have no test on such crystals, and in our tests on nine compounds of Pd, Pt or Ir without moments, none an oxide, fluoride or chloride, HSE06 missed the measured gap by 0.3 eV on average, either way."}, "notes": ["If this gap lies between the filled and the empty d levels of Pd, excitations within that shell can absorb light far below it.", "Real 4f levels can lie within the gap, and absorb light below it.", "Coordinates of k are in the reciprocal axes of the conventional cell.", "The remaining notes are on the crystal's structure and ground state.", "Nd is calculated as trivalent, with its 4f electrons held in the core, so their moment and levels are left out. Its PAW file is pslibrary's, regenerated with an added f projector that was set by agreement with VASP."], "structure": {"cell": {"a": 6.978, "b": 7.308, "c": 7.952, "alpha": 69.51, "beta": 71.87, "gamma": 84.02}, "sites": [["Nd", "2i", 0.2098, 0.6052, 0.2688], ["Nd", "2i", 0.2073, 0.6284, 0.7853], ["Nd", "2i", 0.3323, 0.172, 0.6218], ["Nd", "2i", 0.3625, 0.142, 0.1447], ["Pd", "1a", 0, 0, 0], ["Pd", "1b", 0, 0, 0.5], ["O", "2i", 0.0499, 0.9355, 0.2576], ["O", "2i", 0.1529, 0.4163, 0.0958], ["O", "2i", 0.1553, 0.4599, 0.5998], ["O", "2i", 0.2603, 0.8603, 0.9187], ["O", "2i", 0.2925, 0.9268, 0.4925], ["O", "2i", 0.4392, 0.3399, 0.2982], ["O", "2i", 0.4917, 0.2111, 0.8241]], "relaxed_in": "r²SCAN", "starting_structure": "a calculated one from the Materials Project"}, "values": {"band_gap_eV": 2.67, "gap_type": "indirect", "valence_top_at": "zone-boundary point k = (0.5, −0.5, 0)", "conduction_bottom_at": "zone-boundary point k = (0, 0.5, 0)", "least_direct_gap_eV": 2.77, "least_direct_gap_at": "zone-boundary point k = (0.5, −0.5, 0)"}, "ground_state": {"method": "r²SCAN", "program": "our DFT code", "energy_above_hull_meV_per_atom": 4, "band_gap_eV": 1.33, "magnetic_order_without_4f_moments": "none"}, "run_times": {"this_property": ["Our DFT code, HSE06 single point with band energies (24 atoms, 45 k-points, bands at 10 k-points): 7.7 min on 32 vCPUs (AMD EPYC)."]}}